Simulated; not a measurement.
{"formula": "Sr2PtGaN", "space_group": "P2_1/m", "property": "orbital make-up of the electronic states", "method": {"name": "r²SCAN, with Löwdin's projections of the states", "program": "our DFT code", "known_error": "In our tests on 61 crystals, our DFT code and VASP agreed within 0.05 eV on a centre and 1 point on a share nine times in ten, but another choice of orbitals often changes a share by 10 to 60% of itself, and typically moves a centre by 0.1 eV, or by 0.3 for an early metal's d and 0.7 for a metal's p."}, "notes": ["Our DFT code projects the states on free atoms' orbitals, made orthogonal by Löwdin's method, and our own script averages over energy, so counts and shares are approximate.", "A shell's centre is the mean energy of the middle 80% of its filled states, over all its element's atoms, and its marks are the means around their 10% and 90% points. Its count includes its share of the bonds, so a formally empty shell has one too.", "What a shell has below the lowest energy that is counted, as in the 2s bands of N, O and F, is left out, so its count can be short.", "Energies are from the Fermi level, and states are counted down to −12 eV, or −17 for Ga 4s. A shell may have gaps between its marks, so its centre is a mean and needn't be a level. Weight in a distant band can pull a mark far out, and the centre too.", "Densities of states are of both spins, and are converged to about 5%, except beside narrow peaks and in dips. Those at the Fermi level are averaged over about 0.1 eV, so beside a steep edge they take in its tail.", "The rest of the states lies in shells that aren't named, such as most elements' outer s, or in no orbital, as between the atoms. Most metals' empty p shells aren't projected on, so their neighbours' counts and shares take in part of that weight.", "The empty d shell of Sr is projected on for the shares, and not for the counts.", "The d shell of Sr is wide enough to take in part of the neighbours' states, so its weight at the Fermi level can be too high.", "These states are calculated without spin–orbit coupling, which would split Pt 5d."], "structure": {"cell": {"a": 6.728, "b": 4.126, "c": 8.676, "beta": 109.24}, "sites": [["Sr", "2e", 0.1667, 0.25, 0.3737], ["Sr", "2e", 0.2126, 0.25, 0.9687], ["Pt", "2e", 0.6678, 0.25, 0.3033], ["Ga", "2e", 0.5277, 0.25, 0.7336], ["N", "2e", 0.8214, 0.25, 0.8296]], "relaxed_in": "r²SCAN", "starting_structure": "a calculated one from the Alexandria database"}, "values": {"filled_shells": {"Pt 5d": {"electrons_per_atom": 9.3, "centre_eV": -3.13, "lower_mark_eV": -4.1, "upper_mark_eV": -2.4}, "Ga 4s": {"electrons_per_atom": 1.2, "centre_eV": -6.7, "lower_mark_eV": -11.1, "upper_mark_eV": -1.9}, "Ga 4p": {"electrons_per_atom": 2.0, "centre_eV": -3.22, "lower_mark_eV": -5.3, "upper_mark_eV": -0.5}, "N 2p": {"electrons_per_atom": 4.5, "centre_eV": -2.65, "lower_mark_eV": -4.5, "upper_mark_eV": -1.7}}, "states_at_the_fermi_level_per_eV_per_atom": 0.31, "mean_states_per_eV_per_atom_in_ranges_from_the_fermi_level": {"−1.5 to 0 eV": 0.21, "−0.3 to 0 eV": 0.32, "0 to 0.3 eV": 0.33, "0 to 1.5 eV": 0.47}, "shares_at_the_fermi_level_percent": {"Sr 4d": 33, "Ga 4p": 20, "N 2p": 12, "Pt 5d": 7, "Ga 4s": 4, "the rest": 22}, "states_at_the_fermi_level_per_eV_per_atom_of_its_element": {"Sr 4d": 0.26, "Pt 5d": 0.11, "Ga 4s": 0.068, "Ga 4p": 0.31, "N 2p": 0.19}}, "ground_state": {"method": "r²SCAN", "program": "our DFT code", "energy_above_hull_meV_per_atom": 55, "magnetic_order": "none"}, "notes_on_the_results": {"notes": ["Within 1.5 eV of the Fermi level the density of states, per eV and atom and averaged over about 0.1 eV, is highest (0.71) at +0.90 eV. It stays above half of that from +0.23 to +1.33 eV. Within 1.5 eV of the Fermi level it is lowest (0.11) at −1.40 eV."]}, "run_times": {"this_property": ["Our DFT code, r²SCAN single point with density of states, 2 runs (10 atoms, 270 k-points, 1,408-point k-mesh for the density of states): 37 to 43 s each on 16 vCPUs (AMD EPYC).", "Of these, the runs added for the analysis of the shells (methods run: r²SCAN) used 9.9 vCPU-minutes.", "Of these, the runs added for the analysis of the Fermi level (methods run: r²SCAN) used 11 vCPU-minutes.", "A calculation may also rest on runs that weren't added for it."]}}